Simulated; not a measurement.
{"formula": "MgVNi2", "space_group": "P4/mmm", "property": "optical response and colour of a metal", "method": {"name": "r²SCAN", "program": "dft", "known_error": "In our tests on 21 metals, its reflectance near 633 nm missed the measured one by 4 percentage points in the median, but by 19 to 28 in copper, TiN and AuAl₂, and in an earlier test by 38 in VN."}, "notes": ["The spectrum is that of independent particles, without local fields or spin–orbit coupling. The free electrons' damping isn't calculated, but taken as 0.1 eV. The transitions between bands are smeared by 0.1 eV, and their lifetimes, which would smooth peaks and dips, are left out.", "A reflectance is a flat surface's at normal incidence, and the colour is that of its mirror reflection in daylight. They and ε are means over polarisations. The film is free-standing and has that mean ε, and the sunlight is AM1.5G. The sphere is far smaller than the wavelength, and a value for a range is a mean over photon energy. The dip is the lowest clear local minimum from 390 to 750 nm, and its place is only rough.", "These are the figures of the magnetic order that is given, and can change much with that order. The plasma energy and colour can be far off if the moments are false.", "The lowest plasmon is taken as the first energy at which ε₁ rises through zero with an ε₂ under 2, or under 5 if that zero is sharp. The strongest peak of energy loss can lie far higher. Over 8 eV ε₁ often grazes zero, so the plasmon can be many eV wide, and another zero could have counted. Its energy hasn't been tested against measurement."], "caution": "The crystal's structure or ground state is in some doubt; see the notes after the results.", "values": {"unscreened_plasma_energy_of_free_electrons_eV": 3.31, "least_unscreened_plasma_energy_over_polarisations_eV": 3.18, "polarisation_of_plasmon_and_onset": "along c", "lowest_plasmon_eV": 12.8, "interband_onset_eV": null, "reflectance_percent": {"450 nm": 53, "550 nm": 54, "633 nm": 52, "650 nm": 52}, "permittivity_at_633_nm": {"ε1": 7.4, "ε2": 24}, "dip_in_reflectance": {"wavelength_nm": 700, "reflectance_percent": 51}, "interband_ε2": {"0.5 eV": 59, "0.75 eV": 38, "1 eV": 33, "1.25 eV": 32, "1.5 eV": 25, "2 eV": 23, "3 eV": 25, "5 eV": 6.0}, "colour_CIELAB": {"L*": 78, "a*": -2, "b*": -1, "C*": 2}, "sunlight_absorbed_by_an_opaque_piece_percent": 43, "daylight_through_a_10_nm_film_percent": 18, "width_of_hyperbolic_range_eV": 0.0, "absorption_of_a_small_sphere_in_water_um2_per_um3": {"400 to 700 nm": 10, "700 to 1350 nm": 4.8}, "mean_interband_ε2_from_800_to_2500_nm": 35}, "structure": {"cell": {"a": 2.937, "c": 6.171}, "sites": [["Mg", "1a", 0, 0, 0], ["V", "1b", 0, 0, 0.5], ["Ni", "2h", 0.5, 0.5, 0.2958]], "relaxed_in": "r²SCAN", "starting_structure": "a calculated one from the Alexandria database"}, "ground_state": {"method": "r²SCAN", "program": "dft", "energy_above_hull_meV_per_atom": 72, "magnetic_order": "antiferromagnetic"}, "notes_on_the_results": {"notes": ["The free electrons' plasma energy is 3.31 eV (3.2 across c and 3.6 along c). The plasmon is given for light polarised along c, where the crystal conducts best. That polarisation's ε₁ first rises through zero at 0.70 eV, but with an ε₂ of 35 that is too damped to count as a plasmon. The lowest zero that is sharp, or has little loss, is the plasmon at 12.80 eV.", "For light polarised along c, the ε₂ of the transitions between bands is already over 1 at 0.3 eV, the lowest energy that is looked at, so no onset is given. A clear window, in which it stays under 1 just above the plasmon, is looked for only where the plasmon lies under 5 eV.", "At 633 nm, depending on the polarisation, it reflects 50% across c and 57% along c, a contrast of 6 points by the unrounded values.", "The absorption of a small sphere of it in water has no strong, clear peak between 0.5 and 5 eV, but rises to 87 μm² per μm³ by 5 eV. The sphere's plasmon needs ε₁ near −3.5 and a small ε₂.", "From 1.28 eV to 1.60 eV, ε₁ is negative for one polarisation and positive for another, and that is the widest of several such stretches. But to count as hyperbolic it has to be larger in size than ε₂ in both, and no such range is 0.05 eV wide. Within that stretch it comes nearest at 1.40 eV, where ε is −1.6 + 30i across c and 11 + 22i along c.", "The remaining notes are on the crystal's structure and ground state.", "Only some starts reach its moments, and DFT often gives such a metal moments that the real one lacks, so this one's may not be real."]}, "run_times": {"this_property": ["r²SCAN single point with independent-particle optics (8 atoms, 2,016 k-points, 1,008-point k-mesh for the optics, 125 bands, k·p interpolation between the k-points, spin-polarised): 54 s on 16 vCPUs (AMD EPYC)."]}}